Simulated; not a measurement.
{"formula": "SrPd4Ge", "space_group": "C2/m", "property": "plasma frequency and Fermi velocity", "method": {"name": "r²SCAN", "program": "The DFT code and BoltzTraP2 26.3.1", "known_error": "In our tests on 28 metals, its plasma frequencies missed the measured ones by 13% in the median and were mostly too high, most of all in the magnets Fe and FeSn, at 1.7 and 2.6 times the measured."}, "notes": ["BoltzTraP2 interpolated the bands from 5597 irreducible k-points. The sums over the Fermi surface are at 300 K, without spin–orbit coupling. The plasma frequency is Drude's, unscreened. All electrons are taken to have one mean free path λ, which isn't calculated. Correlations that make electrons heavier are left out."], "structure": {"cell": {"a": 10.271, "b": 6.977, "c": 6.753, "beta": 109.49}, "sites": [["Sr", "4i", 0.1694, 0, 0.7789], ["Pd", "4g", 0, 0.2914, 0], ["Pd", "4i", 0.1773, 0, 0.2361], ["Pd", "8j", 0.1167, 0.3036, 0.4369], ["Ge", "4i", 0.4135, 0, 0.2388]], "relaxed_in": "r²SCAN", "starting_structure": "a calculated one from the Alexandria database"}, "values": {"plasma_frequency_eV": 3.28, "rms_fermi_velocity_1e5_m_per_s": 3.91, "resistivity_times_mean_free_path_1e-16_ohm_m2": 19.4, "lowest_plasma_frequency_eV": 2.91, "highest_plasma_frequency_eV": 3.87, "resistivity_times_mean_free_path_along_best_axis_1e-16_ohm_m2": 14.5, "resistivity_times_mean_free_path_along_worst_axis_1e-16_ohm_m2": 23.4}, "ground_state": {"method": "r²SCAN", "program": "dft", "energy_above_hull_meV_per_atom": 84, "magnetic_order": "none"}, "notes_on_the_results": {"notes": ["The plasma frequency is 3.87 eV at 7° from [10−1], 2.99 along b and 2.91 at 20° from the normal to the ab plane, with a root mean square of 3.28. On their own k-mesh, these sums have 0.51 states per eV and atom at the Fermi level.", "The resistivity times λ is 14.5 × 10⁻¹⁶ Ω m² at 7° from [10−1], 23.3 along b and 23.4 at 20° from the normal to the ab plane, with a harmonic mean of 19.4."]}, "run_times": {"this_property": ["r²SCAN single point with band energies, 16 runs (12 atoms, 192 k-points): from 24 s (bands at 114 k-points) to 1.9 min (bands at 933 k-points) on 16 vCPUs (Intel Xeon), summing to 14 min.", "BoltzTraP2, band interpolation and Boltzmann transport, 4 runs (12 atoms, 6 bands): from 2 s (114 irreducible k-points) to 12 s (1,969 irreducible k-points) on 4 vCPUs (AMD EPYC), summing to 22 s.", "BoltzTraP2, band interpolation and Boltzmann transport (12 atoms, 6 bands, 5,597 irreducible k-points): 77 s on 32 vCPUs (AMD EPYC).", "Together these used 4.5 vCPU-hours."]}}